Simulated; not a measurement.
{"formula": "Sc3RhPt2Ga3", "space_group": "P-62m", "property": "electric field gradients and quadrupole couplings", "method": {"name": "r²SCAN", "program": "dft", "known_error": "These runs use's own PAW data, which differ from the ground state's."}, "notes": ["The gradients are for atoms at rest. Vzz is the tensor's principal value of largest size. A coupling is the size of eQVzz/h, for the isotope's tabulated quadrupole moment Q (Stone, IAEA, INDC(NDS)-0833, 2021).", "Spin–orbit coupling is left out, which can move the gradients at and beside Pt. In our tests it moved some heavy elements' by next to nothing, and Bi's in Bi₂Se₃ by over half.", "We haven't compared a gradient at Pt with measurement, so the known error doesn't cover it."], "caution": "Some of these results are doubtful; see the notes after them.", "structure": {"cell": {"a": 7.278, "c": 3.327}, "sites": [["Sc", "3f", 0.392, 0, 0], ["Rh", "1a", 0, 0, 0], ["Pt", "2d", "1/3", "2/3", 0.5], ["Ga", "3g", 0.7275, 0, 0.5]], "relaxed_in": "r²SCAN", "starting_structure": "a calculated one from the Open Quantum Materials Database"}, "values": {"sites": {"Sc": {"Vzz_1e21_V_per_m2": 1.55, "asymmetry": 0.75, "isotope": "45Sc", "quadrupole_coupling_size_MHz": 8.22, "highest_NQR_line_MHz": 1.66}, "Rh": {"Vzz_1e21_V_per_m2": 8.93, "asymmetry": 0.0}, "Pt": {"Vzz_1e21_V_per_m2": 42.5, "asymmetry": 0.0, "Vzz_axis": "along c"}, "Ga": {"Vzz_1e21_V_per_m2": 4.65, "asymmetry": 0.13, "isotope": "69Ga", "quadrupole_coupling_size_MHz": 19.2, "highest_NQR_line_MHz": 9.65}}}, "ground_state": {"method": "r²SCAN", "program": "dft", "energy_above_hull_meV_per_atom": 0, "magnetic_order": "none"}, "notes_on_the_results": {"notes": ["By Löwdin's projections in the DFT code, Pt's d orbitals hold 8.99 electrons, and dxy + dx²−y² − (dxz + dyz)/2 − dz² is −0.06, with z along the axis of Vzz. These counts move charge from anions to cations, so they compare only between sites with like neighbours, and to about 0.03 electron. A positive imbalance makes Vzz more positive, but uneven p orbitals, which aren't counted, often outweigh it.", "The gradient at Pt is what is left of large parts that cancel.", "At Sc, Rh and Ga, a coarser mesh of k-points may change the gradient by up to a quarter, or by 0.04 × 10²¹ V/m² where it is small."]}, "run_times": {"this_property": ["r²SCAN single point with electric field gradients (9 atoms, 3,025 k-points): 3.6 min on 4 vCPUs (Intel Xeon).", "r²SCAN single point with electric field gradients on a coarser k-mesh as a check (9 atoms, 1,539 k-points): 58 s on 4 vCPUs (Intel Xeon).", "r²SCAN single point (9 atoms, 735 k-points): 29 s on 4 vCPUs (AMD EPYC).", "Together these used 20 vCPU-minutes."]}}